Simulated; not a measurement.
{"formula": "Pr3Os4Ge13", "space_group": "Pm-3n", "property": "Mössbauer parameters", "of": {"nucleus": "189Os"}, "method": {"name": "r²SCAN", "program": "our DFT code", "known_error": "These runs use's own PAW data, which differ from the ground state's."}, "notes": ["The parameters are for atoms at rest. Velocities are for the γ ray of 36.2 keV. The coupling is eQVzz, for the ground level's tabulated quadrupole moment Q of +860 mb (Stone, IAEA, INDC(NDS)-0833, 2021).", "The isomer shift is against a source of ¹⁸⁹Ir, from the density at the nucleus by a straight line that is fitted to the measured shifts of 5 sites. So few sites, none of them in an alloy, make the known error itself unsure, and three of them are complex ions, which we calculated in salts of our own choice. We haven't compared this nucleus's calculated couplings with measured ones. Any hyperfine field from the 4f moments of Pr is left out.", "Spin–orbit coupling is left out, which can move the gradients at and beside Os. In our tests it moved some heavy elements' by next to nothing, and Bi's in Bi₂Se₃ by over half.", "The remaining notes are on the crystal's structure and ground state.", "Pr is calculated as trivalent, with its 4f electrons held in the core, so their moment and levels are left out. Its PAW file is pslibrary's, regenerated with an added f projector that was set by agreement with VASP.", "The ground state's values with spin–orbit coupling are our DFT code's without it, plus the changes that VASP finds in r²SCAN, since our DFT code can't add it with our PAW files that hold 4f electrons in the core."], "values": {"sites": {"Os": {"isomer_shift_mm_per_s": 0.38, "quadrupole_coupling_mm_per_s": 4.29, "Vzz_1e21_V_per_m2": 6.02, "asymmetry": 0, "Vzz_axis": "along ⟨111⟩"}}}, "structure": {"cell": {"a": 9.151}, "sites": [["Pr", "6c", 0.25, 0, 0.5], ["Os", "8e", 0.25, 0.25, 0.25], ["Ge", "2a", 0, 0, 0], ["Ge", "24k", 0, 0.1443, 0.2897]], "relaxed_in": "r²SCAN", "starting_structure": "a calculated one from the Materials Project"}, "ground_state": {"method": "r²SCAN", "program": "our DFT code", "energy_above_hull_meV_per_atom": 81, "magnetic_order_without_4f_moments": "none"}, "notes_on_the_results": {"notes": ["By Löwdin's projections in our DFT code, Os's d orbitals hold 7.21 electrons, and dxy + dx²−y² − (dxz + dyz)/2 − dz² is +0.18, with z along the axis of Vzz. These counts move charge from anions to cations, so they compare only between sites with like neighbours, and to about 0.03 electron. A positive imbalance makes Vzz more positive, but uneven p orbitals, which aren't counted, often outweigh it."]}, "run_times": {"this_property": ["Our DFT code, r²SCAN single point with electric field gradients (40 atoms, 128 k-points): 2.7 min on 4 vCPUs (Intel Xeon).", "Our DFT code, r²SCAN single point with electric field gradients on a coarser k-mesh as a check (40 atoms, 5×5×5 k-mesh): 54 s on 4 vCPUs (Intel Xeon).", "Our DFT code, r²SCAN single point (40 atoms, 128 k-points): 83 s on 16 vCPUs (Intel Xeon).", "Together these used 36 vCPU-minutes."]}}